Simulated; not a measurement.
{"formula": "RbMnSnBr5", "space_group": "C2/c", "property": "magnetic ordering temperature, exchange couplings and magnons", "method": {"name": "r²SCAN+U+rVV10 (U = 1.7 eV on Mn) fit to collinear orders' energies, with a classical Monte Carlo", "program": "The DFT code and UppASD 6.0.2", "known_error": "On oxides and fluorides with a U it was mostly too low, and came within a quarter of the measured ordering temperature for 7 of 9 in our first test but only 1 of 11 in a second, where it gave 0.1 to 2 times the measured one, and it was far too high for a ferromagnetic iodide."}, "notes": ["The couplings are from the energies of collinear orders, with the relaxed crystal held. 12 runs were made, in cells of up to 32 atoms. The k-meshes have 8 to 27 points.", "The Curie–Weiss temperature is much rougher than an ordering temperature, and can have the wrong sign where couplings compete.", "With the same couplings, quantum spins S would have mean-field and Curie–Weiss temperatures (S + 1)/S times as large as these classical ones.", "With a U the couplings and magnons may still be too strong. Classical spins order too low, which can hide that in the temperature.", "The values leave out spin–orbit coupling.", "The remaining notes are on the crystal's structure and ground state.", "In our tests on five chlorides and bromides, the gap in r²SCAN with a U was up to 1.5 eV too narrow.", "r²SCAN+U+rVV10 can choose the wrong magnetic order, or give one to a crystal that really has none."], "caution": "Some of these results are doubtful; see the notes after them.", "values": {"neel_temperature_K": null}, "structure": {"cell": {"a": 9.472, "b": 12.869, "c": 10.282, "beta": 113.13}, "sites": [["Rb", "4e", 0, 0.3557, 0.25], ["Mn", "4e", 0, 0.6845, 0.25], ["Sn", "4a", 0, 0, 0], ["Br", "4e", 0, 0.0964, 0.25], ["Br", "8f", 0.1257, 0.2099, 0.6204], ["Br", "8f", 0.1773, 0.4286, 0.9494]], "relaxed_in": "r²SCAN+U+rVV10 (U = 1.7 eV on Mn)", "starting_structure": "a calculated one from the Alexandria database"}, "ground_state": {"method": "r²SCAN+U+rVV10", "program": "dft", "energy_above_hull_meV_per_atom": 77, "magnetic_order": "antiferromagnetic"}, "notes_on_the_results": {"notes": ["The fit is too poor for any of the figures below to be given as a value. Such a misfit comes from couplings of more than two spins, from orbitals that are filled differently in different orders, or from longer couplings than could be fitted.", "They are fitted to E = −Σ J e·e over pairs of unit vectors, so a positive J favours parallel spins. There are 4 couplings, out to 8.4 Å, which take in those of longer bonds. Of the couplings, 3 are too small to tell from none, and taken as none. The fit misses the energies by 0.37 meV per spin, where those energies span 1.6 meV per spin. The spins are Mn 5.0 μB, by the orders' net moments.", "The chief couplings in meV, each with the first atom's number of such neighbours and how their spins lie: Mn–Mn −0.57 (2 at 7.00 Å, opposed).", "All of one atom's couplings add up to: Mn +1.13 meV. In such a sum each counts as positive where it favours this order. In the model, parallel spins lie 1.1 meV per spin above this order, with the structure held.", "In the model this order is stable against every small turn, so no spiral, canting or other order lies lower.", "In a classical Monte Carlo (UppASD) it orders at 0.14 K, against 4.4 K in mean field. Its couplings of over a twentieth of the strongest join the spins only into chains. The Monte Carlo's figure then rests on what little holds the order together, and on the shape of the sample that was simulated, so it isn't given as a value. Whether and where the real crystal orders would also depend on quantum fluctuations and on the anisotropy, which is left out. The Curie–Weiss temperature is −4.4 K for these classical spins.", "Magnons, by UppASD's linear spin-wave theory without anisotropy: their band is 0.45 meV wide, and long waves travel at 0.35 km/s in the fastest direction. The long waves' speed in the slowest direction couldn't be settled."]}, "run_times": {"this_property": ["r²SCAN+U+rVV10 single point, 12 runs (spin-polarised): from 12 s (16 atoms, 3×3×3 k-mesh) to 37 s (32 atoms, 12 k-points) on 16 vCPUs, summing to 4.6 min.", "UppASD, classical Heisenberg Monte Carlo temperature scan with the model's ground state and spin waves (2 spins and 2 couplings per cell, supercells of some thousands of spins): 38 s on 16 vCPUs (AMD EPYC).", "Together these used 83 vCPU-minutes."]}}